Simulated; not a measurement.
{"formula": "CdSc2Se4", "space_group": "Fd-3m", "property": "point defect", "of": {"defect": "Se on Cd's site"}, "method": {"name": "r²SCAN+rVV10 supercell at one k-point, searched from several starting structures in PBEsol, corrected for its size, and set against HSE06's band edges", "program": "VASP 6.6.1, with our DFT code for the band edges and the permittivity, and pydefect 0.10.1 for the correction"}, "notes": ["Charges from +4 to 0 were calculated, in a supercell of 56 atoms whose images lie 11.2 Å apart. There, at one mean-value k-point, away from Γ, VASP relaxed 18 defect structures with PBEsol, and then, with r²SCAN+rVV10, the best at each charge that the defect held. A relaxation stops, often at its first step in the second functional, once it is predicted to gain under 4 meV more in the first or 8 meV in the second, and that gain is counted. One that runs out of steps may have up to 50 meV left. The size correction (after Kumagai and Oba) uses a static permittivity of 15.5."], "caution": "Some of these results are doubtful; see the notes after them.", "structure": {"origin_choice": 2, "cell": {"a": 11.229}, "sites": [["Cd", "8a", 0.125, 0.125, 0.125], ["Sc", "16d", 0.5, 0.5, 0.5], ["Se", "32e", 0.2596, 0.2596, 0.2596]], "relaxed_in": "r²SCAN+rVV10", "starting_structure": "a calculated one from the Materials Project"}, "values": {"host_band_gap_eV": 1.36, "stable_charges": [2, 1, 0], "further_charges_may_be_stable": true, "transition_levels": [{"charges": "+2/+1", "above_valence_band_eV": 0.17, "below_conduction_band_eV": 1.18}, {"charges": "+1/0", "above_valence_band_eV": 0.21, "below_conduction_band_eV": 1.14}], "formation_energy_with_fermi_level_at_valence_band_top_eV": {"+2": 0.79, "+1": 0.96, "0": 1.18}, "formation_energy_with_fermi_level_in_mid_gap_eV": 1.18, "growth_for_these_energies": {"favours_the_defect": "most", "chemical_potentials_from_elements_at_0_K_eV": {"Se": 0.0, "Cd": -1.47}, "in_equilibrium_with": ["elemental Se", "solid Sc₂Se₃ from the Materials Project"]}, "opposite_growth": {"chemical_potentials_from_elements_at_0_K_eV": {"Se": -1.47, "Cd": 0.0}, "in_equilibrium_with": ["elemental Cd", "solid Sc₂Se₃ from the Materials Project"], "adds_to_formation_energy_eV": 2.94}, "unpaired_electrons": {"+2": 0, "+1": 1, "0": 0}, "capture_of_a_carrier": {"charge_before": 1, "captures": "electron", "zero_phonon_line_eV": 1.14, "relaxation_energy_eV": 0.41, "mean_phonon_energy_meV": 21, "huang_rhys_factor": 19.2, "classical_barrier_to_nonradiative_capture_eV": 0.32, "emission_peak_if_radiative_eV": 0.73, "emission_width_at_300_K_eV": 0.35}}, "ground_state": {"method": "r²SCAN+rVV10", "program": "our DFT code", "energy_above_hull_meV_per_atom": 0, "magnetic_order": "none"}, "notes_on_the_results": {"notes": ["Aligned by the mean electrostatic potential, HSE06's valence-band top lies 0.23 eV below r²SCAN+rVV10's, and its conduction-band bottom 0.27 eV above r²SCAN+rVV10's, whose gap is 0.86 eV with the supercell's settings. Unless it is said below, a deep level stays put while those edges move, so its depth changes by that edge's shift.", "At a charge of +2, it has 4 Se at 2.44 to 2.64 Å, where Cd had 4 Se at 2.62 Å. At a charge of +1, with one unpaired electron and 67% of the atoms' spin on two Se, it has 3 Se at 2.53 Å, where Cd had 4 Se at 2.62 Å (of which 1 Se is now 3.11 Å away), and lies 0.5 Å off the site. At a charge of 0, it has 3 Se at 2.52 Å, where Cd had 4 Se at 2.62 Å (of which 1 Se is now 3.49 Å away), and lies 0.9 Å off the site.", "At a charge of +1 the defect can capture an electron from the conduction-band bottom, which frees 1.14 eV. The atoms then move, by 3.5 amu^½ Å in mass-weighted distance, and give 0.41 eV to phonons, so the emission peaks at 0.73 eV. Of that relaxation, 0.10 eV is the correction for the cell's size, mostly for the ions' polarisation beyond it. The motion and its forces are only those within the cell. By the forces that set off that motion, the phonons' mean energy is 21 meV, and so the Huang–Rhys factor is 19. That makes the band 0.22 eV wide at half its height in the cold, and 0.35 eV at 300 K. The two states' parabolas cross 0.32 eV up, which is the classical barrier to capture without light. Any error in HSE06's gap passes into these energies. Stiff modes rule the phonons' mean energy, so the Huang–Rhys factor is a lower bound. In our tests in GaN, this method's emission peaks were 0.15 to 0.9 eV too low.", "No run was made at a negative charge, since the search stops where PBEsol shows no level of the defect's own for more electrons, so such a state isn't ruled out. That near the valence-band top, and at so high a charge, (+2/+1) may not lie in the gap at all, given the error of the correction for the cell's size.", "The level (+2/+1) lies inside r²SCAN's own valence band, and would leave the gap if it moved with that edge to HSE06's. The level (+1/0) lies inside r²SCAN's own valence band, and would leave the gap if it moved with that edge to HSE06's. The charge +1 is stable by only 0.02 eV, which is within this method's error, so it may not be stable at all. Only the nearest neighbours are listed, so longer bonds may be left out.", "The remaining notes are on the crystal's structure and ground state.", "At its size, the gap in r²SCAN+rVV10 is typically 20 to 40% too narrow, by our tests, and can be under half the real one."], "on_the_method": {"known_error": "This sort of defect wasn't checked systematically, but donors' levels deeper than 0.1 eV were 0.4 eV from measured ones on average, and anion vacancies' 0.6 eV; formation energies were 0.5 eV off for Schottky and Frenkel pairs, nearly all in halides, and a like calculation of neutral oxygen vacancies was 0.8 eV off."}}, "run_times": {"this_property": ["Our DFT code, r²SCAN single point, 2 runs (14 atoms): 6 s (3×3×3 k-mesh) and 10 s (5×5×5 k-mesh) on 4 vCPUs (AMD EPYC).", "Our DFT code, r²SCAN single point with band energies, 2 runs (14 atoms, 4×4×4 k-mesh): 10 s (bands at 2 k-points) and 20 s (bands at 32 k-points) on 4 vCPUs (AMD EPYC).", "Our DFT code, HSE06 single point (14 atoms, 4×4×4 k-mesh): 33 s on 16 vCPUs (AMD EPYC 9R45).", "Our DFT code, r²SCAN single point with band energies (14 atoms, 4×4×4 k-mesh, bands at 4 k-points): 5 s on 4 vCPUs (AMD EPYC 9R45).", "Our DFT code, r²SCAN DFPT Γ-point phonons, permittivity and Born charges with their ground state (14 atoms, 4×4×4 k-mesh, 6×6×6 k-mesh for the density and further k-points of its own for the field's response): 2.4 min on 4 vCPUs (Intel Xeon 6975P-C).", "pydefect, finite-size charge corrections, 16 runs: 2 to 3 s each on 4 vCPUs, summing to 35 s.", "Its runs, timed or not, include those on the perfect crystal, and any on an element, but not those behind its hull of competing phases."]}}